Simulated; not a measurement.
{"formula": "BiSn3Se6", "space_group": "P2_1/m", "property": "plasma frequency and Fermi velocity", "method": {"name": "r²SCAN+rVV10", "program": "The DFT code and BoltzTraP2 26.3.1", "known_error": "In our tests on 28 metals, its plasma frequencies missed the measured ones by 13% in the median and were mostly too high, most of all in the magnets Fe and FeSn, at 1.7 and 2.6 times the measured."}, "notes": ["BoltzTraP2 interpolated the bands from 801 irreducible k-points. The sums over the Fermi surface are at 300 K, without spin–orbit coupling. The plasma frequency is Drude's, unscreened. All electrons are taken to have one mean free path λ, which isn't calculated. Correlations that make electrons heavier are left out."], "structure": {"cell": {"a": 11.382, "b": 3.9, "c": 13.359, "beta": 111.9}, "sites": [["Bi", "2e", 0.2165, 0.25, 0.0453], ["Sn", "2e", 0.345, 0.25, 0.4185], ["Sn", "2e", 0.6224, 0.25, 0.1894], ["Sn", "2e", 0.9708, 0.25, 0.733], ["Se", "2e", 0.1059, 0.25, 0.419], ["Se", "2e", 0.207, 0.25, 0.7249], ["Se", "2e", 0.5919, 0.25, 0.4289], ["Se", "2e", 0.6184, 0.25, 0.9794], ["Se", "2e", 0.7174, 0.25, 0.7385], ["Se", "2e", 0.9678, 0.25, 0.1035]], "relaxed_in": "r²SCAN+rVV10", "starting_structure": "a calculated one from the Alexandria database"}, "values": {"plasma_frequency_eV": 1.81, "rms_fermi_velocity_1e5_m_per_s": 4.49, "resistivity_times_mean_free_path_1e-16_ohm_m2": 72.2, "lowest_plasma_frequency_eV": 0.52, "highest_plasma_frequency_eV": 2.86, "resistivity_times_mean_free_path_along_best_axis_1e-16_ohm_m2": 30.6, "resistivity_times_mean_free_path_along_worst_axis_1e-16_ohm_m2": 581}, "ground_state": {"method": "r²SCAN+rVV10", "program": "dft", "energy_above_hull_meV_per_atom": 69, "magnetic_order": "none"}, "notes_on_the_results": {"notes": ["The plasma frequency is 2.86 eV along b, 1.15 at 7° from [101] and 0.52 at 17° from [10−1], with a root mean square of 1.81. On their own k-mesh, these sums have 0.17 states per eV and atom at the Fermi level.", "The resistivity times λ is 30.6 × 10⁻¹⁶ Ω m² along b, 140 at 18° from the normal to the ab plane and 581 at 18° from a, with a harmonic mean of 72.2."]}, "run_times": {"this_property": ["r²SCAN+rVV10 single point with band energies, 7 runs (20 atoms, 84 k-points): from 38 s (bands at 46 k-points) to 3.4 min (bands at 801 k-points) on 16 vCPUs (Intel Xeon), summing to 12 min.", "BoltzTraP2, band interpolation and Boltzmann transport, 4 runs (20 atoms, 4 bands): from 2 s (46 irreducible k-points) to 4 s (801 irreducible k-points) on 4 vCPUs (Intel Xeon), summing to 13 s.", "Together these used 3.3 vCPU-hours."]}}